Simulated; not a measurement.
{"film": "amorphous Al₂SiO₅", "guest": "Mn", "method": "Plane-wave PAW DFT in our DFT code, at Γ, in fixed periodic cells with one added atom of the guest. Many starts were proposed by a learned potential, and r²SCAN found every structure here, with a cutoff of 330 eV, coarse grids and a held total spin. Energies are single points at those structures, with a free spin and the program's search for lower electronic states, in r²SCAN, r²SCAN+rVV10 and PBEsol at 570 eV, and in HSE06 and DD-PBE0 at 510 eV. (The cutoffs are smooth, and the program's warnings quote their upper ends, 10% higher.) Another method may prefer another site, spin or path than r²SCAN's. DD-PBE0 is PBE0 with 1/ε∞ of exact exchange, here 0.39. A full shell with a wide gap was tested for a magnetic state only in r²SCAN. There is no spin–orbit coupling, and no thermal or zero-point term. A cell's highest filled and lowest empty Kohn–Sham levels are given where they lie at the guest, shifted for its images, which can put them outside the gap.", "cells": "The film is modelled by 6 periodic cells, with no surface, which were chosen from 8 for a low energy, a wide gap and few dangling bonds. First the learned potential PET-MAD-S 1.6 quenched them from the melt at a median rate of about 70 K/ps, with springs to keep hot anions from pairing. r²SCAN, in an earlier build of our DFT code, then aged each by keeping whichever of over 100 local disturbances lowered it, and r²SCAN+rVV10 relaxed it to zero stress. This record uses 2 of them.", "check_against_measurements": "We found no measured energy of solution or charge level to check these against. Ten ions' bonds in silica, two silicate glasses and As₂Se₃ were a mean of 3.7% from those in X-ray absorption, and mostly too long, which missed our mark of 3%. The measured ions have compensating charges nearby, which these lack, and six are in a glass of another composition.", "known_errors": "Cells scatter by a median 0.14 eV, and in 10 trials another seed's first search moved the stablest energy by a mean of 0.15 eV (each about 6% of a typical one), and at worst by 0.65 eV. In cells four times as large, 9 energies at charge +1 moved by a mean of 0.02 eV (about 1%), 16 at +2 by 0.10 eV (2%), and 10 at higher charges by 0.25 eV (5%), and at worst by 0.53 eV. About a tenth of charged sites have a potential that is centred away from the guest, and can be further off. VASP's r²SCAN, at the same structures, differed from 21 energies of solution by a mean of 0.04 eV (1.5%). A search twice as hard found a site over 0.1 eV lower for 16 of 81 charges, and ended that much higher for 3. Real films have rarer and deeper sites, and other defects, than a few small cells do, and their density may differ.", "film_alone": {"atoms_in_a_cell": {"Al": 28, "O": 70, "Si": 14}, "density_g_per_cm3": 2.85, "r²SCAN_permittivity_at_Γ_as_a_median_of_three_cells": {"static": 6.53, "optical": 2.55}, "gap_at_Γ_eV": {"r²SCAN": 4.64, "r²SCAN+rVV10": 4.55, "PBEsol": 3.92, "HSE06": 5.75, "DD-PBE0": 7.94}}, "definitions": "An energy of solution is that of moving one atom from its own crystal (Mn started in its antiferromagnetic tetragonal (γ) form, which in r²SCAN and r²SCAN+rVV10 slides to bcc, relaxed in each semilocal method on a dense mesh), or from the vacuum, to the lowest site found in a cell. Any electrons go to or from the middle of that method's gap. A real contact sets another Fermi level, and each eV higher adds the charge × 1 eV, so a negative energy needn't mean that the metal dissolves. A charge is the whole cell's, and needn't be the guest's oxidation state. Its images are corrected by Kumagai and Oba's scheme. Charges from 0 to +3 were tried. A learned potential relaxed over 100 starts in a cell, in its voids and its bonds, and at each charge r²SCAN relaxed the lowest few and some others. In cell 1 r²SCAN also started from low sites found there for Ga, Al and Mo. In cell 2 r²SCAN also started from low sites found there for Ni, Ir and Ru. The guest replaces no atom, so a slow reaction with the film could end lower. A charge has values only if r²SCAN leaves no loose electron, hole or spin in the film in at least half of the cells, though the film's own bonds may take up or give a pair of electrons. A level under 0 or over the gap lies in a band. Two of the film's atoms count as bonded up to 0.33 Å over their covalent radii's sum, unless both are Si, Ge, B or P and they share two or more N, O or C neighbours. A bond is listed as broken or made only if their distance also changes by over 0.5 Å, and a metal's contacts with metals, Si or Ge aren't listed.", "stablest_charge_at_mid-gap": {"r²SCAN": "+2", "r²SCAN+rVV10": "+2", "PBEsol": "+2", "HSE06": "+2", "DD-PBE0": "+2"}, "its_mean_energy_of_solution_eV": {"from_its_crystal": {"r²SCAN": -0.48, "r²SCAN+rVV10": -0.67, "PBEsol": 0.52}, "from_the_free_atom": {"r²SCAN": -3.7, "r²SCAN+rVV10": -4.12, "PBEsol": -4.03, "HSE06": -3.79, "DD-PBE0": -4.31}}, "references'_moments_μB": {"the_free_atom": 5.0, "an_atom_of_its_crystal": {"r²SCAN": 3.7, "r²SCAN+rVV10": 3.7, "PBEsol": 0.9}}, "mean_charge_levels_over_the_valence_edge_eV": {"r²SCAN": {"+3/+2": 0.13, "+2/0": 3.18}, "r²SCAN+rVV10": {"+3/+2": 0.13, "+2/0": 3.17}, "PBEsol": {"+3/+2": 0.31, "+2/0": 2.9}, "HSE06": {"+3/+2": 0.63, "+2/0": 4.01}, "DD-PBE0": {"+3/+2": 1.62, "+2/0": 5.33}}, "methods_agree_on": {"the_stablest_charge": true, "the_sign_from_its_crystal": false, "the_sign_from_the_free_atom": true}, "by_charge": {"0": {"mean_from_its_crystal_eV": {"r²SCAN": 1.25, "r²SCAN+rVV10": 1.13, "PBEsol": 2.4}, "mean_from_the_free_atom_eV": {"r²SCAN": -1.97, "r²SCAN+rVV10": -2.33, "PBEsol": -2.16, "HSE06": -1.52, "DD-PBE0": -1.58}, "r²SCAN_lowest_sites": {"cell 1": {"from_its_crystal_eV": 1.0, "film's_bonds_changed": {"broken": {"Al–O": 11, "Si–O": 1}, "made": {"Al–O": 7}}, "neighbours_Å": "O 2.08, O 2.11, O 2.20, O 2.24, O 2.27", "guest's_Bader_charge_e": 1.52, "cell's_moment_μB": 5.0, "guest's_Hirshfeld_moment_μB": 4.55, "lowest_empty_level": {"over_the_film's_valence_edge_eV": 4.45, "share_on_the_guest": 0.5}, "atoms_within_3.6_Å_of_the_guest_xyz": "O -1.79 1.05 -0.06; O 1.85 -0.17 -0.99; O 0.88 1.39 1.46; O 0.68 -2.14 -0.07; O -0.73 -0.64 -2.05; Si 2.19 -1.52 -0.14; O 0.42 2.56 -0.69; Si 1.54 2.55 0.50; Al -1.33 2.60 -0.87; Si -1.76 -1.81 -1.76; O -2.78 -1.30 -0.61; Si -3.14 0.16 0.09; O -1.18 0.31 2.96; Al -0.29 1.80 2.70; Al 2.52 1.25 -1.83; O 2.88 -1.27 1.27; Al -0.43 0.54 -3.33; O 1.05 1.45 -3.05; O 2.94 1.99 -0.12"}, "cell 2": {"from_its_crystal_eV": 1.5, "film's_bonds_changed": {"broken": {"Al–O": 2, "Si–O": 1}, "made": {"Si–O": 1}}, "neighbours_Å": "O 2.03, O 2.16, O 2.21, O 2.29, O 2.51", "guest's_Bader_charge_e": 1.52, "cell's_moment_μB": 5.0, "guest's_Hirshfeld_moment_μB": 4.62, "lowest_empty_level": {"over_the_film's_valence_edge_eV": 4.52, "share_on_the_guest": 0.67}, "atoms_within_3.6_Å_of_the_guest_xyz": "O 1.06 -0.57 -1.63; O 1.64 -0.52 1.30; O -0.22 2.12 0.56; O -0.21 -2.14 0.80; O -2.38 0.65 0.49; Si 1.31 -2.14 1.43; Al -1.93 2.36 0.83; O -2.62 -0.48 -1.76; Al 1.22 2.96 1.09; Al 0.42 -1.00 -3.26; Al 2.70 -0.14 -2.26; Al 2.31 0.26 2.71"}}}, "+1": {"mean_from_its_crystal_eV": {"r²SCAN": 0.81, "r²SCAN+rVV10": 0.66, "PBEsol": 1.8}, "mean_from_the_free_atom_eV": {"r²SCAN": -2.41, "r²SCAN+rVV10": -2.79, "PBEsol": -2.75, "HSE06": -2.15, "DD-PBE0": -2.34}, "r²SCAN_lowest_sites": {"cell 1": {"from_its_crystal_eV": 0.93, "charge_correction_in_that_eV": 0.34, "film's_bonds_changed": "none", "neighbours_Å": "O 2.08, O 2.13, O 2.23", "guest's_Bader_charge_e": 0.97, "cell's_moment_μB": 4.0, "guest's_Hirshfeld_moment_μB": 4.09, "highest_filled_level": {"over_the_film's_valence_edge_eV": 2.15, "share_on_the_guest": 0.53}, "atoms_within_3.6_Å_of_the_guest_xyz": "O 0.85 -1.25 -1.43; O -1.66 0.64 1.17; O 0.69 -0.45 2.07; Al -2.17 -1.08 0.95; O -1.29 -0.23 -2.35; O -0.30 2.80 -0.21; Si 0.00 -1.07 -2.85; O 2.82 1.32 -0.87; Si 1.64 0.76 2.80; O -1.35 -2.12 2.21; O 2.74 1.03 1.68; O -2.85 -1.77 -0.54; Si -0.18 -1.39 3.12; Al 1.86 -2.69 -1.26"}, "cell 2": {"from_its_crystal_eV": 0.7, "charge_correction_in_that_eV": 0.34, "film's_bonds_changed": {"broken": {"Al–O": 1, "Si–O": 1}, "made": {"Si–O": 1}}, "neighbours_Å": "O 2.02, O 2.21, O 2.22, O 2.26, O 2.53", "guest's_Bader_charge_e": 1.53, "cell's_moment_μB": 6.0, "guest's_Hirshfeld_moment_μB": 4.63, "atoms_within_3.6_Å_of_the_guest_xyz": "O 1.05 -0.53 -1.65; O 1.63 -0.57 1.38; O -0.23 2.14 0.54; O -0.23 -2.11 0.77; O -2.39 0.69 0.46; Si 1.28 -2.18 1.43; Al -1.94 2.39 0.80; O -2.65 -0.43 -1.80; Al 1.22 2.98 1.04; Al 0.41 -0.95 -3.29; Al 2.69 -0.09 -2.27; Al 2.34 0.33 2.69"}}}, "+2": {"mean_from_its_crystal_eV": {"r²SCAN": -0.48, "r²SCAN+rVV10": -0.67, "PBEsol": 0.52}, "mean_from_the_free_atom_eV": {"r²SCAN": -3.7, "r²SCAN+rVV10": -4.12, "PBEsol": -4.03, "HSE06": -3.79, "DD-PBE0": -4.31}, "r²SCAN_lowest_sites": {"cell 1": {"from_its_crystal_eV": -0.64, "charge_correction_in_that_eV": 0.69, "film's_bonds_changed": {"broken": {"Al–O": 4, "Si–O": 1}, "made": {"Al–O": 5, "Si–O": 1}}, "neighbours_Å": "O 2.02, O 2.10, O 2.12, O 2.38, O 2.58", "guest's_Bader_charge_e": 1.51, "cell's_moment_μB": 5.0, "guest's_Hirshfeld_moment_μB": 4.59, "highest_filled_level": {"over_the_film's_valence_edge_eV": -0.05, "share_on_the_guest": 0.62}, "atoms_within_3.6_Å_of_the_guest_xyz": "O 0.54 -0.65 1.84; O 0.85 -1.07 -1.59; O -1.11 1.67 -0.67; O 0.80 1.93 1.15; O -0.66 -2.49 0.17; Al 1.66 0.76 2.26; Al -1.01 2.67 0.87; O -1.43 -0.04 -2.66; Al 0.30 -2.72 -1.30; Al 0.36 -2.54 1.80; Si -2.11 1.31 -1.92; O -1.97 1.62 1.91; Al 0.20 -0.54 -3.15; O 3.16 0.17 1.25; O 2.41 -2.40 0.76"}, "cell 2": {"from_its_crystal_eV": -0.32, "charge_correction_in_that_eV": 1.09, "film's_bonds_changed": {"broken": {"Al–O": 4, "Si–O": 1}, "made": {"Al–O": 2, "Si–O": 1}}, "neighbours_Å": "O 2.09, O 2.17, O 2.18, O 2.25, O 2.25", "guest's_Bader_charge_e": 1.57, "cell's_moment_μB": 5.0, "guest's_Hirshfeld_moment_μB": 4.59, "highest_filled_level": {"over_the_film's_valence_edge_eV": -0.56, "share_on_the_guest": 0.66}, "lowest_empty_level": {"over_the_film's_valence_edge_eV": 3.16, "share_on_the_guest": 0.73}, "atoms_within_3.6_Å_of_the_guest_xyz": "O -0.43 2.04 -0.18; O 1.16 -1.81 0.27; O -0.71 -1.17 -1.69; O 1.39 0.18 -1.76; O -0.87 0.85 1.89; O -1.93 -1.73 0.56; Si 0.59 -0.92 -2.66; Si -0.80 2.41 1.39; Si -2.16 -1.66 -1.04; Al 2.69 -1.14 0.82; O 3.18 0.40 0.16; O -0.26 -1.35 3.08; Si -1.23 -0.08 3.19; Si 0.66 -3.36 0.13; O -3.15 -0.55 -1.56; Al -0.80 3.13 -1.50"}}}, "+3": {"mean_from_its_crystal_eV": {"r²SCAN": 1.71, "r²SCAN+rVV10": 1.48, "PBEsol": 2.18}, "mean_from_the_free_atom_eV": {"r²SCAN": -1.52, "r²SCAN+rVV10": -1.98, "PBEsol": -2.37, "HSE06": -1.55, "DD-PBE0": -1.96}, "r²SCAN_lowest_sites": {"cell 1": {"from_its_crystal_eV": 1.25, "charge_correction_in_that_eV": 1.68, "film's_bonds_changed": {"broken": {"Al–O": 4, "Si–O": 1}, "made": {"Al–O": 6, "Si–O": 1}}, "neighbours_Å": "O 1.85, O 1.92, O 1.93, O 1.99", "guest's_Bader_charge_e": 1.8, "cell's_moment_μB": 4.0, "guest's_Hirshfeld_moment_μB": 3.69, "highest_filled_level": {"over_the_film's_valence_edge_eV": -1.62, "share_on_the_guest": 0.31}, "lowest_empty_level": {"over_the_film's_valence_edge_eV": 0.5, "share_on_the_guest": 0.58}, "atoms_within_3.6_Å_of_the_guest_xyz": "O 0.45 -0.98 1.50; O 0.54 -1.16 -1.42; O 0.63 1.51 1.02; O -1.18 1.36 -0.85; Al 1.57 0.41 2.19; Al -1.38 2.49 0.65; O -0.88 -2.92 0.10; O -2.19 1.33 1.68; Al 0.19 -2.93 -1.27; Si -2.27 0.96 -2.06; O 3.01 -0.19 1.12; O -1.65 -0.38 -2.83; Al -0.02 -0.98 -3.18; Al 0.12 -2.92 1.68"}, "cell 2": {"from_its_crystal_eV": 2.16, "charge_correction_in_that_eV": 2.24, "film's_bonds_changed": {"broken": {"Al–O": 2}}, "neighbours_Å": "O 1.87, O 1.90, O 1.93, O 1.98, O 2.18, O 2.52", "guest's_Bader_charge_e": 1.84, "cell's_moment_μB": 4.0, "guest's_Hirshfeld_moment_μB": 3.63, "lowest_empty_level": {"over_the_film's_valence_edge_eV": 0.25, "share_on_the_guest": 0.59}, "atoms_within_3.6_Å_of_the_guest_xyz": "O -1.76 0.13 0.61; O 1.59 0.37 -0.97; O -0.18 -1.56 -1.12; O 0.43 1.75 0.81; O 1.30 -1.42 1.03; O -1.31 0.86 -1.97; Al 1.42 -1.14 -1.86; Al -2.47 1.14 -0.70; Al 2.36 1.66 0.13; Al -0.26 3.18 -0.13; Si -2.33 0.40 2.18; Al 0.27 1.83 2.67; O -1.08 0.91 3.03; Si 2.86 -1.09 1.41; O 3.09 0.52 1.24; O -2.00 2.80 -0.21; Si -1.11 -2.72 -1.86; Al 0.75 -3.04 1.54"}}}}, "doubts": ["Some of these results are doubtful; see the notes after them."], "notes_on_the_results": {"doubts": ["At charge 0 in cell 2, in r²SCAN, r²SCAN+rVV10, PBEsol and HSE06, an electron lies in the film, away from the guest.", "At charge +1 in cell 2, in PBEsol, an electron lies in the film, away from the guest.", "At charge +1 in cell 2, in r²SCAN, r²SCAN+rVV10, HSE06 and DD-PBE0, much of the spin lies in the film, away from the guest."]}, "run_times": ["the guest's starting places, by geometry alone, 2 runs: 5 to 7 s each on 4 vCPUs (AMD EPYC 9755).", "relaxations with a learned potential, and not DFT, 16 runs (113 atoms): 5 to 19 s each on one shared H100.", "relaxations at each charge, in r²SCAN at the searches' cutoff, in our DFT code, 2 runs (113 atoms): 143 to 216 s each on one H100.", "relaxations at each charge, in r²SCAN at the searches' cutoff, in our DFT code, 10 runs (113 atoms): 484 to 1,893 s each on 4 vCPUs (AMD EPYC 9755).", "single points in r²SCAN, then r²SCAN+rVV10, then PBEsol, with the search for lower states, in our DFT code, 10 runs (112 to 113 atoms): 40 to 361 s each on 8 vCPUs (AMD EPYC, AMD EPYC 9755).", "single points in HSE06, then DD-PBE0, with the search for lower states, in our DFT code, 2 runs (112 atoms): 13 to 15 s each on one H200.", "relaxations of the film with the guest taken out, in r²SCAN at the searches' cutoff, in our DFT code, 3 runs (112 atoms): 230 to 583 s each on 4 vCPUs (AMD EPYC 9755).", "single points in r²SCAN, with the search for lower states, in our DFT code, 3 runs (112 atoms): 36 to 128 s each on 8 vCPUs (AMD EPYC 9755).", "single points in HSE06, then DD-PBE0, with the search for lower states, in our DFT code, 8 runs (113 atoms): 26 to 39 s each on one H100.", "the free atom in r²SCAN, in our DFT code (1 atoms): 28 s on 8 vCPUs (AMD EPYC).", "the free atom in r²SCAN+rVV10, in our DFT code (1 atoms): 37 s on 8 vCPUs (AMD EPYC).", "the free atom in PBEsol, in our DFT code (1 atoms): 21 s on 8 vCPUs (AMD EPYC).", "the free atom in HSE06, in our DFT code (1 atoms): 31 s on 8 vCPUs (AMD EPYC).", "the free atom in DD-PBE0, in our DFT code (1 atoms): 76 s on 8 vCPUs (AMD EPYC 9755).", "the guest's own crystal, relaxed in r²SCAN, in our DFT code (2 atoms): 22 s on 8 vCPUs (AMD EPYC).", "the guest's own crystal, relaxed in r²SCAN+rVV10, in our DFT code (2 atoms): 30 s on 8 vCPUs (AMD EPYC).", "the guest's own crystal, relaxed in PBEsol, in our DFT code (2 atoms): 14 s on 8 vCPUs (AMD EPYC)."]}